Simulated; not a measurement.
{"formula": "Mo3N2", "space_group": "R-3m", "property": "plasma frequency and Fermi velocity", "method": {"name": "r²SCAN", "program": "The DFT code and BoltzTraP2 26.3.1", "known_error": "In our tests on 28 metals, its plasma frequencies missed the measured ones by 13% in the median and were mostly too high, most of all in the magnets Fe and FeSn, at 1.7 and 2.6 times the measured."}, "notes": ["BoltzTraP2 interpolated the bands from 438 irreducible k-points. The sums over the Fermi surface are at 300 K, without spin–orbit coupling. The plasma frequency is Drude's, unscreened. All electrons are taken to have one mean free path λ, which isn't calculated. Correlations that make electrons heavier are left out."], "values": {"plasma_frequency_eV": 5.68, "rms_fermi_velocity_1e5_m_per_s": 5.26, "resistivity_times_mean_free_path_1e-16_ohm_m2": 8.53, "lowest_plasma_frequency_eV": 4.48, "highest_plasma_frequency_eV": 6.2, "resistivity_times_mean_free_path_along_best_axis_1e-16_ohm_m2": 7.47, "resistivity_times_mean_free_path_along_worst_axis_1e-16_ohm_m2": 11.9}, "structure": {"cell": {"a": 2.851, "c": 23.88}, "sites": [["Mo", "3a", 0, 0, 0], ["Mo", "6c", 0, 0, 0.1178], ["N", "6c", 0, 0, 0.2724]], "relaxed_in": "r²SCAN", "starting_structure": "a calculated one from the Open Quantum Materials Database"}, "ground_state": {"method": "r²SCAN", "program": "dft", "energy_above_hull_meV_per_atom": 15, "magnetic_order": "none"}, "notes_on_the_results": {"notes": ["The plasma frequency is 6.20 eV in the ab plane and 4.48 along c, with a root mean square of 5.68. On their own k-mesh, these sums have 0.50 states per eV and atom at the Fermi level.", "The resistivity times λ is 7.47 × 10⁻¹⁶ Ω m² in the ab plane and 11.9 along c, with a harmonic mean of 8.53."]}, "run_times": {"this_property": ["r²SCAN single point with band energies, 3 runs (5 atoms, 784 k-points): from 11 s (bands at 320 k-points) to 21 s (bands at 438 k-points) on 4 vCPUs, summing to 45 s.", "BoltzTraP2, band interpolation and Boltzmann transport, 2 runs (5 atoms, 6 bands): 15 s (438 irreducible k-points) and 16 s (140 irreducible k-points) on 4 vCPUs (AMD EPYC).", "Together these used 5.1 vCPU-minutes."]}}